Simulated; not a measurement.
{"fragment": "SiHI2", "formula": "SiHI2", "covered_by": "iPr-dad*, 1 in the cell, or 0.7 a nm²", "abbreviations": {"iPr-dad": "1,4-diisopropyl-1,4-diazabutadiene, C8H16N2"}, "face": "CoSi₂(111)", "about": "Part of a network of reactions for the thermal atomic layer deposition of CoSi2 on itself. The slab was cut from the crystal at rev-vdW-DF2's lattice (a = 5.349 Å), and is 10.7 Å thick, with its lowest 50% of atoms held and Si outermost. In rev-vdW-DF2 it had the lowest surface energy of 18 endings of 9 low-index faces that aren't polar, each in its smallest cell, at chemical potentials midway between those of the film's equilibria with its two neighbouring solids. In rev-vdW-DF2's tests of this slab with Cl, CO and an adatom, a finer k-mesh than the energies' moved an energy of adsorption by up to 0.02 eV (1.6%), a wider cell (where the site was the same) by 0.01 eV (1.2%), and more held layers by 0.09 eV (7.5%), where the percentages are of those energies' mean size.", "method": "Plane-wave PAW DFT in our DFT code. rev-vdW-DF2 made the structures and vibrations, from starts that learned potentials proposed, and r²SCAN+rVV10, optB88-vdW and RPBE are single points on those structures. optB88-vdW is close kin to rev-vdW-DF2, so their agreement shows little. RPBE has no dispersion, so it binds large fragments too weakly, to the slab and to each other. A star marks what is adsorbed. Energies are electronic, with no zero-point energy unless they say so. PET-MAD ran with D3 dispersion. The slab is Co48Si96, with its lowest 72 atoms held, in a cell of 1.49 nm² by 27.5 Å, with a dipole correction. Its k-mesh is 2×2 shifted for structures and 3×3 shifted for energies, which are extrapolated from a Gaussian smearing of 0.2 eV. Each energy had a search for lower electronic states. rev-vdW-DF2's also tested for a magnet, and the other methods have spin only where it found one. In a bond or a structure the slab's atoms are marked (s) and the layer's (l), and z is from the slab's highest atom under the layer alone. Atoms count as bonded within 1.22 times the sum of their covalent radii plus 0.1 Å, and hollows of different stacking aren't told apart. Wavenumbers are with the slab held still, so by the reduced mass the stretch of a bond to one of its atoms is too low, by up to about half where that atom is much the lighter. The layer is held still too, so the stretch of a heavy atom's bond to one of its light atoms can be several times too low. The layer's copies are spectators, and whatever the equation names is added to them. Every structure has that same count, which stay whole on the slab but are arranged anew, and its energy is taken against the layer alone, as its own search arranged it, which needn't be the lowest way. What is added can squeeze the spectators into the rest of a small cell, which can cost more than on a wide face at this coverage. Only a metal atom that is added, bare or in a complex, may bond to spectators, and not if one of its ligands is their like. Any other bond to one counts as another species, and so as another step. Whether such a layer would form, or last at a process's temperature, isn't tested here.", "the_layer_alone_in_rev-vdW-DF2": {"copies_by_their_bonds": {"N to 1 Co and 1 Si (×2)": 1}}, "known_errors": ["Against 9 binding energies of H, O and small molecules on Ru, Rh and Ir, derived from measurements, the mean absolute error was 0.33 eV (29% of the mean size) in rev-vdW-DF2, 0.49 (43%) in r²SCAN+rVV10, 0.33 (29%) in optB88-vdW and 0.29 (25%) in RPBE. In rev-vdW-DF2, all of them were too strong. RPBE's error is mostly that of NH₃ and two alkanes, which it binds too weakly or not at all. In rev-vdW-DF2, 7 differences between them of over 0.2 eV (0.61 on average) were 25% off, and 100% had the right sign. So rev-vdW-DF2 missed our pass mark (0.2 eV and 25%, with differences under 50% off and 85% right in sign). Trends between faces are barely tested. No measured case had a halogen, a precursor or a large ligand, or was on Mo or a compound.", "That check is of clean faces. Among spectators only two values were checked, water's binding among O on Ru and CO's barrier to burning among O on Rh (with 0.44 of a layer, against the measured 0.5), and the mean absolute error was 0.18 eV (20% of the mean size) in rev-vdW-DF2, 0.33 (37%) in r²SCAN+rVV10, 0.18 (21%) in optB88-vdW and 0.27 (30%) in RPBE. These are too few for a pass.", "A lower arrangement may exist. A fragment that is no step's reactant has seldom had such a start.", "Of 161 random states and tops on covered faces, a search twice as long from another seed found one lower by over 0.1 eV for 29 (18%), by 1.12 eV at most, and only a higher one for 25. It found one for 1 of the 2 that had none.", "In 14 random cases with no spin in the narrower cells, VASP's r²SCAN+rVV10 gave the saddles' heights over their two ends within 0.008 eV of this program's on average (1.0% of their mean size), and 0.04 eV at worst."], "search": "The learned potential PET-MAD relaxed 68 starts, and then 32 changes to the lowest. Another learned potential relaxed the lowest again. DFT relaxed 4 of the proposed structures.", "reaction": "2 HI(g) + SiH4(g) → SiHI2* + 2.5 H2(g)", "its_energy_eV": {"covered": {"rev-vdW-DF2": -2.97, "r²SCAN+rVV10": -3.16, "optB88-vdW": -3.01, "RPBE": -1.7, "range": "1.46 eV, 54% of their mean size (0.19 eV without RPBE)", "signs": "agree"}}, "in_rev-vdW-DF2": {"bonded": "Si to 1 Co and 2 Si", "bonds_to_the_slab_Å": {"Si2–Co(s)": [2.27], "Si2–Si(s)": [2.82, 2.84]}, "own_bonds_Å": {"I1–Si2": 2.58, "Si2–H3": 1.5, "Si2–I4": 2.56}, "bader_charge_e": -0.2, "bader_charges_e": {"I1": -0.47, "Si2": 1.37, "H3": -0.62, "I4": -0.48}, "work_function_eV": {"the_layer_alone": 4.18, "with_it": 4.66}, "wavenumbers_cm-1": "20 27 35 60 68 92 218 278 322 670 698 2082", "to_the_nearest_spectators_Å": ["I4–H(l) 3.24"], "structure_Å": "I1 0.00 0.00 3.04; Si2 1.24 -1.86 1.75; H3 0.54 -3.05 2.35; I4 3.40 -1.92 3.12; Co(s) 1.36 -1.69 -0.50; Si(s) -0.88 -1.69 -0.11; Si(s) 2.50 -3.65 -0.06; H(l) 5.68 -4.19 2.68"}, "notes": ["So that value says nothing of the layer's effect, and isn't given."], "run_times": ["a search for a fragment's layers with the learned potential PET-MAD (274 atoms): 5,647 s on 16 vCPUs (AMD EPYC).", "anneals by molecular dynamics, and relaxations with a learned potential, and not DFT (170 atoms): 119 s on one shared H100.", "relaxations with a learned potential, and not DFT, 2 runs (170 to 174 atoms): 2 s each on one shared H100.", "rev-vdW-DF2 relaxation of a slab in our DFT code, 9 runs (170 to 174 atoms): 181 to 687 s each on 16 vCPUs (AMD EPYC, Intel Xeon).", "rev-vdW-DF2 single point on a slab in our DFT code, with a search for lower electronic states, 3 runs (170 atoms): 102 to 1,217 s each on 16 vCPUs (AMD EPYC, Intel Xeon).", "a search for a fragment's poses with the learned potential PET-MAD (148 atoms): 778 s on 16 vCPUs (AMD EPYC).", "a search for a fragment's poses among spectators with the learned potential PET-MAD (174 atoms): 701 s on 16 vCPUs (AMD EPYC).", "r²SCAN+rVV10 single point on a slab in our DFT code, with a search for lower electronic states, 2 runs (170 to 174 atoms): 453 to 820 s each on 16 vCPUs (Intel Xeon).", "optB88-vdW single point on a slab in our DFT code, with a search for lower electronic states, 2 runs (170 to 174 atoms): 130 to 181 s each on 16 vCPUs (AMD EPYC, Intel Xeon).", "RPBE single point on a slab in our DFT code, with a search for lower electronic states, 2 runs (170 to 174 atoms): 61 to 85 s each on 16 vCPUs (AMD EPYC).", "a run of our DFT code that needed more memory (174 atoms): 843 s on 16 vCPUs (AMD EPYC).", "rev-vdW-DF2 single point on a slab in our DFT code, with a search for lower electronic states (174 atoms): 302 s on 32 vCPUs (AMD EPYC).", "rev-vdW-DF2 force constants of an adsorbate by finite differences in our DFT code (174 atoms): 1,304 s on 16 vCPUs (Intel Xeon)."]}